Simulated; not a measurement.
{"formula": "NaFeS2", "space_group": "C2/m", "property": "relaxed structure and formation energy", "method": {"name": "r²SCAN+rVV10", "program": "dft", "known_error": "On compounds with a large volume per atom in our tests, it missed measured formation enthalpies by 0.06 eV per atom and volumes by 1.7% on average. Its competing phases and elements may have used any of our builds. Put on one zero, their energies agreed within 0.13 meV per atom in nine of ten, but about one magnetic run in fifty ended in another state."}, "notes": ["A learned potential took the relaxation's first steps, and DFT finished it. No distortion of lower symmetry was looked for, except any that an order of spins or orbitals brings, so the crystal may be unstable against one.", "The hull is built from a list of measured and predicted phases of these elements, in the same method. Most of those were relaxed by a learned potential and then loosely by DFT, which in a few left the potential's cell as it was.", "In our tests the cohesive energies of 22 transition metals missed by 0.4 eV per atom on average, and a compound carries its elements' errors in proportion.", "A label such as S1 counts that element's sites, in the structure's order.", "The formation energy is relative to bcc Na, ferromagnetic bcc Fe and orthorhombic S₈.", "Without a U, the gap in r²SCAN+rVV10 of a compound with moments on an open d shell can be several times too narrow.", "r²SCAN+rVV10 can choose the wrong magnetic order, or give one to a crystal that really has none."], "caution": "Some of these results are doubtful; see the notes after them.", "structure": {"cell": {"a": 11.972, "b": 5.321, "c": 6.045, "beta": 114.41}, "sites": [["Na", "4i", 0.1891, 0, 0.7576], ["Fe", "4g", 0, 0.2511, 0], ["S", "4i", 0.1394, 0, 0.2662], ["S", "4i", 0.4131, 0, 0.1781]], "relaxed_in": "r²SCAN+rVV10", "before_relaxation": {"source": "a calculated one from the Materials Project", "space_group": "I222", "cell": {"a": 5.458, "b": 6.841, "c": 11.158}, "sites": [["Na", "4i", 0, 0, 0.2994], ["Fe", "2a", 0, 0, 0], ["Fe", "2b", 0.5, 0, 0], ["S", "8k", 0.2433, 0.3212, 0.3948]]}}, "values": {"formation_energy_eV_per_atom": -0.875, "energy_above_hull_meV_per_atom": 45, "cohesive_energy_eV_per_atom": 3.93, "band_gap_eV": 1.33, "gap_is_direct": false, "least_direct_gap_eV": 1.46, "density_g_per_cm3": 2.71, "volume_Å3_per_atom": 21.92, "magnetic_order": "antiferromagnetic", "kind_of_order_is_decided_in_this_method": true, "net_moment_μB_per_formula_unit": 0.0, "dimensions_of_bonding": 3, "is_polar": false, "nearest_neighbours_Å": {"Fe–S": 2.22, "Na–S": 2.78}, "neighbours": {"Na": "7 S at 2.78 to 3.40 Å [1 more S at 3.88 Å]", "Fe": "4 S at 2.22 Å and 2 Fe at 2.65 and 2.67 Å [FeS₄ tetrahedron]", "S1": "2 Fe at 2.22 Å (74° apart) and 4 Na (1 at 2.78, 1 at 3.36 and 2 at 3.40 Å)", "S2": "2 Fe at 2.22 Å (73° apart) and 3 Na (1 at 2.83 and 2 at 3.02 Å)"}, "shortest_distances_of_other_pairs_Å": {"Na–Fe": 3.44, "Na–Na": 3.78}, "lowest_mixture_of_other_formulas": [{"formula": "Na3Fe2S4", "space_group": "C2/c", "share_of_atoms": 0.75, "formation_energy_eV_per_atom": -1.036, "structure_is_from": "our own calculations"}, {"formula": "FeS2", "space_group": "Pnnm", "share_of_atoms": 0.25, "formation_energy_eV_per_atom": -0.57, "structure_is_from": "the Materials Project"}], "energy_above_that_mixture_meV_per_atom": 45}, "measured": ["Measured on NaFeS2 (I222): volume 22.84 Å³/atom (diffraction)."], "notes_on_the_results": {"notes": ["In a separate calculation of its elastic constants at 0 K, a strain lowered the structure's energy, so it came out mechanically unstable. These values are for it undistorted.", "The crystal's relaxation began in space group I222 with 8 atoms in the primitive cell, and didn't keep that symmetry.", "Through its 7 S, Na shares faces with 2 Na, edges with 4 Na and 4 Fe, and corners with 2 Na and 6 Fe. Through its 4 S, Fe shares edges with 4 Na and 2 Fe, and corners with 6 Na.", "Another structure of this formula, one from our own calculations in space group P-1, lies 21 meV per atom below the crystal. That structure has a formation energy of −0.896 eV per atom and 21.4 Å³ per atom, and is listed with 16 atoms in its primitive cell. On its own mesh of k-points, that structure's gap is 1.3 eV in r²SCAN+rVV10 (a full calculation may find another magnetic order, and a gap that differs by about 1 eV).", "The FeS₂ in the mixture lies 7 meV per atom below its usual form, which is in space group Pa-3 (COD 7700358).", "Another structure of this formula, one from the Materials Project in space group I222, lies 30 meV per atom above the crystal.", "The band gap is indirect, from the zone-boundary point k = (0.5, 0.5, 0) to Γ. The least direct gap lies at a point near k = (0, 0.46, 0). Here k is in the reciprocal axes of the conventional cell."]}, "run_times": {"relaxation_and_ground_state": ["r²SCAN+rVV10 single point, 3 runs (8 atoms): from 17 s (240 k-points, light settings) to 19 s (72 k-points, spin-polarised) on 4 vCPUs (AMD EPYC), summing to 54 s.", "r²SCAN+rVV10 single point, 44 runs (spin-polarised): from 8 s (8 atoms, 240 k-points, light settings) to 55 s (32 atoms, 60 k-points, light settings) on 16 vCPUs (AMD EPYC), summing to 13 min.", "r²SCAN+rVV10 relaxation, 19 runs (spin-polarised): from 8 s (8 atoms, 72 k-points, 2 steps) to 2.6 min (16 atoms, 63 k-points, 24 steps) on 16 vCPUs (AMD EPYC), summing to 15 min.", "r²SCAN+rVV10 single point (8 atoms, 72 k-points, spin-polarised): 37 s on 4 vCPUs (AMD EPYC).", "r²SCAN+rVV10 relaxation, 2 runs (8 atoms, 240 k-points, spin-polarised): 43 s (2 steps) and 3.6 min (14 steps) on 16 vCPUs (AMD EPYC).", "r²SCAN+rVV10 single point with band energies, 3 runs (8 atoms, 245 k-points, spin-polarised): from 13 s (bands at 15 k-points) to 18 s (bands at 117 k-points) on 16 vCPUs (AMD EPYC), summing to 45 s.", "Together these used 9.0 vCPU-hours."]}}